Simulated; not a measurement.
{"property": "adsorption energy", "adsorbate": "HfCl4", "adsorbate_name": "hafnium tetrachloride", "adsorbate_formula": "Cl4Hf", "surface": "bare Cu(100)", "series": ["Adsorption of the compounds MCl4 on bare Cu(100), changing the central atom M", "Adsorption of HfCl4 on bare Cu, changing the face"], "definition": "The energy of the slab with one adsorbate, less those of the relaxed clean slab and the free adsorbate, so that a negative one means binding. It has no zero-point, thermal or spin–orbit term.", "method": "Plane-wave PAW DFT, with a dipole correction and Gaussian smearing of 0.2 eV, extrapolated to none. r²SCAN+rVV10 relaxed the slabs at a cutoff of 570 eV with a shifted 2×2 mesh, and their energies are single points with a shifted 4×4 mesh. rev-vdW-DF2 and vdW-DF2 each relaxed the lowest structure and its references again, with no search of its own (so a looser form may be lower in it) and with the slab scaled to its own lattice, at 510 eV (570 for vdW-DF2). The free adsorbate is in a box, at Γ with 0.01 eV of smearing. The DFT code's cutoffs are the middle of a smooth edge, and its single points have its search for lower electronic states. The slab's runs have no spin.", "slab": "The slab was cut from the bulk crystal, with 4 atomic layers. The lowest 2 are held at the bulk's places. Its cell has 64 Cu, and one adsorbate on one side, which is 0.99 per nm².", "search": "The learned potential PET-MAD with D3 and another learned potential proposed poses from 208 starts and 48 further moves. DFT took a few steps in 10 trials, and went on to relax 4. The search was for the whole molecule, and didn't look for its reactions, whose products may lie much lower. Starts were put in contact, so a barrier may lie between the gas and a structure here.", "known_errors": "Against 16 measured energies of NH₃ and small organic molecules on Cu, Ag, Au and Pt, r²SCAN+rVV10 failed our check. It missed them by 0.22 eV on average (31% of their mean), always binding too strongly, and changes between like cases by 0.22 eV (42%). The other methods' errors in the energies were 11% in rev-vdW-DF2, 34% in vdW-DF2 and 55% in RPBE (4 cases). None of those adsorbates had Cl or Hf. Against the RPA on its own structures, on Cu, Ru, Mo and TiN, r²SCAN+rVV10 bound molecules more strongly by 0.42 eV on average (44%, in 38 cases), and atoms and radicals by 0.45 eV (12%, in 17). rev-vdW-DF2 did so by 21% and 13%. In 70 random cases, two searches that were at least as thorough as this one differed by over 0.05 eV in five (by up to 1.2 eV, or about 50%), and in a sixth only one of them found a minimum with the molecule whole. So a lower structure is missed in a few per cent or more. In 25 cases, 1.3 to 2 times the area moved the energy by 0.02 eV on average (1%), and 0.19 at most. On ten metallic faces two more held layers moved CO's and O's energies by 0.06 eV on average (2%), and by 0.13 at most.", "adsorption_energy_eV": {"r²SCAN+rVV10": -1.71, "rev-vdW-DF2": -1.14, "vdW-DF2": -0.37}, "agreement": "The 3 functionals agree on the sign. They span 1.34 eV, or 78% of r²SCAN+rVV10's value.", "log10_of_the_desorption_rate_per_s": {"about": "Only an estimate, which takes the binding energy for the barrier. Its prefactor of 1e16 per second is assumed, and could be off by two or three powers of ten. Each 0.1 eV of error in the energy is about another, and r²SCAN+rVV10 mostly binds too strongly, so the true rate is probably higher, and may lie outside the range. A reaction may come first.", "150 °C": {"r²SCAN+rVV10": -4, "range_over_the_functionals": [-4, 12]}, "300 °C": {"r²SCAN+rVV10": 1, "range_over_the_functionals": [1, 13]}}, "in_r²SCAN+rVV10": {"geometry": {"about": "A bond here is a distance within 0.4 Å of the sum of two covalent radii, or 0.3 Å with H.", "binding": "Its Hf is bonded to 5 Cu of the surface; 4 of its Cl are each bonded to 1 Cu of the surface.", "bonds_to_the_surface": {"adsorbate Hf (which had bonds to 4 Cl) to surface Cu": {"ang": [2.42, 3.21, 3.21, 3.21, 3.21], "bond_index_ICOBI": [0.62, 0.12, 0.12, 0.12, 0.12]}, "adsorbate Cl (which had bonds to 1 Hf) to surface Cu": {"ang": [2.42, 2.42, 2.42, 2.42], "bond_index_ICOBI": [0.12, 0.12, 0.12, 0.12]}}, "height_of_its_lowest_Hf_over_the_outermost_Cu_ang": 2.14, "its_most_changed_bonds_free_and_adsorbed_ang": {"Hf–Cl": [[2.3, 2.448], [2.3, 2.448], [2.3, 2.448], [2.3, 2.447]]}, "largest_move_in_the_slab_but_for_H_ang": {"Cu": 0.27}, "shortest_distance_to_its_periodic_images_ang": 5.24}, "parts_of_the_energy_eV": {"straining_the_slab": 0.33, "straining_the_adsorbate": 2.68, "between_its_periodic_images_without_the_slab": 0.01, "joining_the_two_in_those_shapes": -4.73}, "rVV10's_term_within_the_whole_eV": -0.69, "bader_charges_e": {"net_on_the_adsorbate's_atoms": -0.44, "at_its_closest_bonds_before_and_after": {"adsorbate Cl (which had bonds to 1 Hf)": [-0.6, -0.65], "adsorbate Hf (which had bonds to 4 Cl)": [2.39, 2.14], "surface Cu": [-0.02, -0.42]}}, "dipole_of_the_free_adsorbate_debye": 0.01, "work_function_clean_and_covered_eV": [4.66, 4.83], "d_band_centre_of_the_clean_site_from_the_fermi_level_eV": {"Cu": -2.5}, "vibrations": {"about": "Harmonic and unscaled. The slab is fixed but for atoms bonded to the adsorbate (unless 6.5 or more times as heavy as their partner), so some modes are partly the slab's. The zero-point change is with all of it fixed. The adsorbed list has only modes with over 12% of their kinetic energy on the adsorbate, so it may lack the Cu–Hf stretching against the surface, in which mostly the slab's lighter atom moves. Modes against the surface are rough, and those under 100 cm⁻¹ aren't listed.", "free_per_cm": [398, 396, 396, 383, 103, 103, 103, 103, 103], "adsorbed_per_cm": [300, 286, 285, 266, 264, 174, 157, 157, 148, 145, 123, 120, 120, 111, 111, 100], "change_of_zero_point_energy_on_adsorption_eV": 0.01}, "other_relaxed_structures": [{"binding": "Its Hf is bonded to 4 Cu of the surface; 3 of its Cl are each bonded to 1 Cu of the surface.", "closest_bonds": ["adsorbate Hf (which had bonds to 4 Cl) to surface Cu, 2.65 Å", "adsorbate Hf (which had bonds to 4 Cl) to surface Cu, 2.88 Å"], "energy_from_the_same_zero_eV": -1.57}, {"binding": "Its Hf is bonded to 2 Cu of the surface; 1 of its Cl is bonded to 2 Cu of the surface; 2 of its Cl are each bonded to 1 Cu of the surface.", "closest_bonds": ["adsorbate Hf (which had bonds to 4 Cl) to surface Cu, 2.47 Å", "adsorbate Hf (which had bonds to 4 Cl) to surface Cu, 3.05 Å"], "energy_from_the_same_zero_eV": -1.57}, {"binding": "Its Hf is bonded to 2 Cu of the surface; 2 of its Cl are each bonded to 2 Cu of the surface.", "closest_bonds": ["adsorbate Hf (which had bonds to 4 Cl) to surface Cu, 2.72 Å", "adsorbate Hf (which had bonds to 4 Cl) to surface Cu, 2.72 Å"], "energy_from_the_same_zero_eV": -1.49}], "structure": {"about": "In Å, from the slab's nearest atom, with z along the outward normal.", "cell_ang": [[10.07, 0.0, 0.0], [0.0, 10.07, 0.0], [0.0, 0.0, 26.0]], "adsorbate": ["Hf 0.00 2.48 2.03", "Cl 0.00 0.06 2.42", "Cl 0.00 4.90 2.42", "Cl 2.42 2.48 2.42", "Cl -2.42 2.48 2.42"], "nearest_atoms_of_the_slab": ["Cu 0.00 0.00 0.00", "Cu 2.48 2.48 0.00", "Cu 0.00 2.48 -0.39", "Cu -2.48 2.48 0.00", "Cu 0.00 4.96 0.00", "Cu 2.54 -0.06 -0.12", "Cu 2.54 5.03 -0.12", "Cu -2.54 -0.06 -0.12", "Cu -2.54 5.03 -0.12", "Cu 0.00 -2.55 -0.12", "Cu 5.03 2.48 -0.12"]}}, "as_the_other_functionals_relaxed_it": {"rev-vdW-DF2": {"lattice_longer_by_percent": 1.3, "binding": "Its Hf is bonded to 1 Cu of the surface; 4 of its Cl are each bonded to 1 Cu of the surface.", "bond_from_its_Hf_to_Cu_ang": 2.46}, "vdW-DF2": {"lattice_longer_by_percent": 5.4, "binding": "Its Hf is bonded to 1 Cu of the surface; 4 of its Cl are each bonded to 1 Cu of the surface.", "bond_from_its_Hf_to_Cu_ang": 2.58}}, "orbital_levels_from_the_vacuum_eV": {"about": "An empty level within 1.2 eV of the vacuum is left out.", "r²SCAN+rVV10": {"free_adsorbate": {"highest_filled": -8.66, "lowest_empty": -2.77}}}, "runs_below": "They are those on the slab with its adsorbate, and any that ran out of memory. The references' had like inputs, and are left out with their warnings. The first steps were stopped after six on purpose, which the DFT code can call a failure.", "run_times": ["relaxations with a learned potential, and not DFT (69 atoms): 8 s on one shared H100.", "search for poses with the learned potential PET-MAD-S 1.6.0 and D3 (69 atoms): 881 s on 16 vCPUs (AMD EPYC).", "r²SCAN+rVV10 first steps from several poses in the DFT code, 3 runs (69 atoms): 443 to 1,080 s each on 8 vCPUs (AMD EPYC).", "r²SCAN+rVV10 relaxation, 2 runs (69 atoms): 83 to 97 s each on 8 vCPUs (AMD EPYC).", "r²SCAN+rVV10 forces at displaced structures, for vibrations, in the DFT code (69 atoms): 4,129 s on 8 vCPUs (AMD EPYC).", "r²SCAN+rVV10 single point, 4 runs (69 atoms): 216 to 588 s each on 16 vCPUs (AMD EPYC).", "rev-vdW-DF2 relaxation (69 atoms): 161 s on 8 vCPUs (AMD EPYC).", "rev-vdW-DF2 single point (69 atoms): 103 s on 16 vCPUs (AMD EPYC).", "vdW-DF2 relaxation (69 atoms): 276 s on 8 vCPUs (AMD EPYC).", "vdW-DF2 single point (69 atoms): 122 s on 16 vCPUs (AMD EPYC)."]}